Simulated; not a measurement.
{"formula": "KBeCrTe3", "space_group": "Cmcm", "property": "electric field gradients and quadrupole couplings", "method": {"name": "r²SCAN+rVV10", "program": "dft", "known_error": "In our tests on 74 crystals, none a known magnet or with a U, 83 quadrupole couplings lay typically 10% from the measured ones, but small ones can be far off, and in four salts with nearly degenerate d orbitals Fe's Mössbauer splittings were mostly 1.6 to 3 times too large."}, "notes": ["The gradients are for atoms at rest. Vzz is the tensor's principal value of largest size. A coupling is the size of eQVzz/h, for the isotope's tabulated quadrupole moment Q (Stone, IAEA, INDC(NDS)-0833, 2021). A site's number counts its element's sites in the structure's order.", "Spin–orbit coupling is left out, which can move the gradients at and beside Te. In our tests it moved some heavy elements' by next to nothing, and Bi's in Bi₂Se₃ by over half.", "The gradients are those of the magnetic state, whose order, uneven filling of the orbitals or slight distortion can give a site a gradient or an asymmetry that the structure's symmetry forbids. Where it makes a site's atoms differ, the largest is given. An NQR line leaves out the hyperfine field of that order, which would split it.", "The remaining notes are on the crystal's structure and ground state.", "r²SCAN+rVV10 can give a metal moments that are too large, or that the real one lacks, and can choose the wrong order."], "caution": "Some of these results are doubtful; see the notes after them.", "structure": {"cell": {"a": 4.013, "b": 15.308, "c": 10.688}, "sites": [["K", "4c", 0, 0.2515, 0.25], ["Be", "4c", 0, 0.5376, 0.25], ["Cr", "4a", 0, 0, 0], ["Te", "4c", 0, 0.9403, 0.25], ["Te", "8f", 0, 0.3812, 0.5537]], "relaxed_in": "r²SCAN+rVV10", "starting_structure": "a calculated one from the Open Quantum Materials Database"}, "values": {"sites": {"K": {"Vzz_1e21_V_per_m2": 0.52, "asymmetry": 0.88, "Vzz_axis": "along a", "isotope": "39K", "quadrupole_coupling_size_MHz": 0.755, "highest_NQR_line_MHz": 0.423}, "Be": {"Vzz_1e21_V_per_m2": 0.16, "asymmetry": 0.7, "isotope": "9Be", "quadrupole_coupling_size_MHz": 0.204, "highest_NQR_line_MHz": 0.11}, "Cr": {"Vzz_1e21_V_per_m2": 2.22, "asymmetry": 0.57, "isotope": "53Cr", "quadrupole_coupling_size_MHz": 8.04, "highest_NQR_line_MHz": 4.23}, "Te1": {"Vzz_1e21_V_per_m2": 14.3, "asymmetry": 0.91}, "Te2": {"Vzz_1e21_V_per_m2": 5.58, "asymmetry": 0.29}}}, "ground_state": {"method": "r²SCAN+rVV10", "program": "dft", "energy_above_hull_meV_per_atom": 33, "magnetic_order": "ferromagnetic", "kind_of_order_is_decided_in_this_method": false}, "notes_on_the_results": {"notes": ["At Be, Cr, Te1 and Te2, a coarser mesh of k-points may change the gradient by up to a quarter, or by 0.04 × 10²¹ V/m² where it is small.", "Where the asymmetry is near 1, Vzz's sign and axis say little.", "The remaining notes are on the crystal's structure and ground state.", "The magnetic order is undecided, since the lowest states are too close to rank with confidence."]}, "run_times": {"this_property": ["r²SCAN+rVV10 single point with electric field gradients, 2 runs (12 atoms, spin-polarised): 55 s (288 k-points) and 1.8 min (648 k-points) on 16 vCPUs (Intel Xeon)."]}}